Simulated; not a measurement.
{"formula": "SeF", "space_group": "P1", "property": "electric field gradients and quadrupole couplings", "method": {"name": "r²SCAN+rVV10", "program": "dft", "known_error": "In our tests on 74 crystals, 83 quadrupole couplings of various elements lay typically 10% from the measured ones, and within 25% four times in five, though small ones can be far off."}, "notes": ["The gradients are for atoms at rest. Vzz is the tensor's principal value of largest size. A site's number counts its element's sites in the structure's order.", "The remaining notes are on the crystal's structure and ground state.", "The gap of a halide in r²SCAN+rVV10 is typically 25 to 35% too narrow, by our tests."], "caution": "The crystal's structure or ground state is in some doubt; see the notes after the results.", "structure": {"cell": {"a": 4.872, "b": 6.812, "c": 6.392, "alpha": 72.24, "beta": 69.68, "gamma": 62.63}, "sites": [["Se", "1a", 0, 0, 0], ["Se", "1a", -0.0669, 0.7393, 0.4885], ["Se", "1a", 0.1145, 0.1877, 0.1968], ["Se", "1a", 0.5137, 0.2812, 0.929], ["F", "1a", -0.136, 0.6499, 0.7812], ["F", "1a", 0.181, 0.4471, 0.464], ["F", "1a", 0.6361, 0.6831, 0.4633], ["F", "1a", 0.6238, 0.0069, 0.5486]], "relaxed_in": "r²SCAN+rVV10", "starting_structure": "a calculated one from the Alexandria database"}, "values": {"sites": {"Se1": {"Vzz_1e21_V_per_m2": -50.5, "asymmetry": 0.42}, "Se2": {"Vzz_1e21_V_per_m2": -22.8, "asymmetry": 0.37}, "Se3": {"Vzz_1e21_V_per_m2": -62.1, "asymmetry": 0.35}, "Se4": {"Vzz_1e21_V_per_m2": -64.8, "asymmetry": 0.36}, "F1": {"Vzz_1e21_V_per_m2": 22.4, "asymmetry": 0.21, "Vzz_axis": "towards a neighbouring Se"}, "F2": {"Vzz_1e21_V_per_m2": 15.7, "asymmetry": 0.15, "Vzz_axis": "towards a neighbouring Se"}, "F3": {"Vzz_1e21_V_per_m2": 24.5, "asymmetry": 0.19, "Vzz_axis": "towards a neighbouring Se"}, "F4": {"Vzz_1e21_V_per_m2": 16.6, "asymmetry": 0.06, "Vzz_axis": "towards a neighbouring Se"}}}, "ground_state": {"method": "r²SCAN+rVV10", "program": "dft", "energy_above_hull_meV_per_atom": 60, "magnetic_order": "none"}, "notes_on_the_results": {"notes": ["By Löwdin's projections, F1's p orbital along the axis of Vzz holds 1.61 electrons, and the two across it 1.94 each on average; F3's p orbital along the axis of Vzz holds 1.59 electrons, and the two across it 1.95 each on average; F4's p orbital along the axis of Vzz holds 1.67 electrons, and the two across it 1.94 each on average. These counts move charge from anions to cations, so they compare only between sites with like neighbours, and to about 0.03 electron. In our tests such counts followed large changes of a gradient, but not always those of about 10%.", "The remaining notes are on the crystal's structure and ground state.", "The crystal's relaxation moved far from the starting structure.", "Another structure of this formula, one from Alexandria in space group P1 too but with its atoms arranged differently, lies 28 meV per atom below the crystal."]}, "run_times": {"this_property": ["r²SCAN+rVV10 single point with electric field gradients (8 atoms, 240 k-points): 13 s on 16 vCPUs (AMD EPYC).", "r²SCAN+rVV10 single point (8 atoms, 240 k-points): 17 s on 16 vCPUs (AMD EPYC).", "Together these used 8.0 vCPU-minutes."]}}